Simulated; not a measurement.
{"formula": "NaCd2MoF8", "space_group": "Cmmm", "property": "electric field gradients and quadrupole couplings", "method": {"name": "r²SCAN+U (U = 2.7 eV on Mo)", "program": "dft", "known_error": "In our tests on 74 crystals, none a known magnet or with a U, 83 quadrupole couplings lay typically 10% from the measured ones, but small ones can be far off, and in four salts with nearly degenerate d orbitals Fe's Mössbauer splittings were mostly 1.6 to 3 times too large."}, "notes": ["The gradients are for atoms at rest. Vzz is the tensor's principal value of largest size. A coupling is the size of eQVzz/h, for the isotope's tabulated quadrupole moment Q (Stone, IAEA, INDC(NDS)-0833, 2021). A site's number counts its element's sites in the structure's order.", "The gradients are those of the magnetic state, whose order, uneven filling of the orbitals or slight distortion can give a site a gradient or an asymmetry that the structure's symmetry forbids. Where it makes a site's atoms differ, the largest is given. An NQR line leaves out the hyperfine field of that order, which would split it.", "The remaining notes are on the crystal's structure and ground state.", "The gap in r²SCAN+U may be too narrow, but a U on Mo or W can also open a gap in a crystal that is really a metal.", "r²SCAN+U can choose the wrong magnetic order, or give one to a crystal that really has none."], "caution": "Some of these results are doubtful; see the notes after them.", "structure": {"cell": {"a": 7.086, "b": 7.143, "c": 6.967}, "sites": [["Na", "2a", 0, 0, 0], ["Cd", "4l", 0, 0.5, 0.2439], ["Mo", "2d", 0, 0, 0.5], ["F", "4g", 0.3062, 0, 0], ["F", "4h", 0.2954, 0, 0.5], ["F", "8n", 0, 0.1903, 0.2776]], "relaxed_in": "r²SCAN+U (U = 2.7 eV on Mo)", "starting_structure": "a calculated one from the Alexandria database"}, "values": {"sites": {"Na": {"Vzz_1e21_V_per_m2": -1.61, "asymmetry": 0.69, "Vzz_axis": "along a (towards a neighbouring F)", "isotope": "23Na", "quadrupole_coupling_size_MHz": 4.04, "highest_NQR_line_MHz": 2.17}, "Cd": {"Vzz_1e21_V_per_m2": -4.0, "asymmetry": 0.99}, "Mo": {"Vzz_1e21_V_per_m2": 3.34, "asymmetry": 0.87, "isotope": "95Mo", "quadrupole_coupling_size_MHz": 1.78, "highest_NQR_line_MHz": 0.481}, "F1": {"Vzz_1e21_V_per_m2": -5.65, "asymmetry": 0.88}, "F2": {"Vzz_1e21_V_per_m2": -7.79, "asymmetry": 0.95}, "F3": {"Vzz_1e21_V_per_m2": 8.96, "asymmetry": 0.41}}}, "ground_state": {"method": "r²SCAN+U", "program": "dft", "energy_above_hull_meV_per_atom": 28, "magnetic_order": "ferromagnetic", "kind_of_order_is_decided_in_this_method": false}, "notes_on_the_results": {"notes": ["Where the asymmetry is near 1, Vzz's sign and axis say little.", "The remaining notes are on the crystal's structure and ground state.", "The crystal's relaxation began in space group P2/m with 12 atoms in the primitive cell, and ended within 0.03 Å of the higher symmetry of space group Cmmm.", "The magnetic order is undecided, since the lowest states are too close to rank with confidence.", "The gap depends on the order: in r²SCAN+U and on the same k-points, another state, with opposed spins and no net moment, has a gap that is 0.07 eV wider."]}, "run_times": {"this_property": ["r²SCAN+U single point with electric field gradients (12 atoms, 240 k-points, spin-polarised): 37 s on 16 vCPUs (Intel Xeon)."]}}